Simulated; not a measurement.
{"material": "rutile TiO₂ with 4 Al for Ti and 2 O vacancies in 16 formula units, in the lowest arrangement found, stress-free", "wanted": "its permittivity, soft modes and gap, as a capacitor's dielectric", "series": ["rutile TiO₂ with n times 2 Al for Ti and 1 O vacancy, in the lowest arrangement found, stress-free: the share changes"], "method": "Plane-wave PAW DFT in VASP 6.6.1 (a patched build, r10 and r13), at 0 K and without spin, in a neutral periodic cell, Ti₁₂Al₄O₃₀. It has a cutoff of 600 eV, mostly the GW potentials, a correction for Pulay stress, and 8 k-points, moved a quarter of a step off Γ. The learned potential PET-MAD relaxed a sample of 640 distinct arrangements of the added and missing atoms. It then searched for distortions from 222 shaken starts, and PBEsol relaxed its lowest 6 minima and went on from the lowest. The arrangements had two searches, of which the second and longer favoured symmetric ones, and replaced the first only if PBEsol put it 3 meV per formula unit lower. As the cell repeats, its added Al atoms form endless rows of sites under 4.7 Å apart. Each functional relaxed the atoms and the lattice itself, and went on downhill wherever a vibration at Γ was unstable, alone or with a strain, whose stiffness was taken from the learned potential. So only distortions with this cell's period were tried. Force constants are by central differences: along all 135 directions in PBEsol, and along the soft and polar ones (12 in r²SCAN+rVV10 and 12 in the LDA) in the others, with PBEsol's between the rest. Optical permittivities and Born charges are by perturbation theory, which VASP doesn't have for meta-GGAs. So each permittivity that is labelled r²SCAN+rVV10 has that functional's structure and forces, but PBEsol's optical part and Born charges on that structure. For fields of 1 MV/cm, the atoms are relaxed at fixed strain under the field's forces on their zero-field Born charges, with the symmetry that the field leaves. Gaps are on a finer mesh through Γ. A hybrid's is for the r²SCAN+rVV10 structure, as PBEsol's gap there plus the hybrid's change from it on a coarse mesh. The dielectric-dependent hybrid is PBE0 with its share of exact exchange set to 1 over PBEsol's mean optical permittivity there.", "definitions": "Permittivities are relative and at fixed strain, for one domain with classical ions at 0 K, and have no part from moving walls, hopping defects or carriers. a, b and c are the conventional axes of the ideal rutile structure, as this cell deforms them. Where it shears them, values along a, b and c are along the three perpendicular directions that lie nearest to them. A mean is a third of the trace. A numerical range is for every force constant being 0.1 eV/Å² stiffer or softer, and a permittivity is given as over a value where a direction that carries a dipole is too flat to resolve. The permittivity between two fields is the change in electric displacement over the change in field, each applied to the relaxed cell. An axis's soft mode is the lowest transverse vibration that gives at least a tenth of the ions' permittivity along it, or else the one that gives most. Where several give about a tenth, a slight change in the forces can change which that is. A negative frequency is an imaginary one. A polar distortion is one that allows a polarisation which the ions on their ideal sites wouldn't, and may be only a dopant's off-centring. Shifts are from the nearest ideal sites, less the anions' mean shift. Their polarisation has no part from the electrons, and includes that of the atoms that move around a dopant or vacancy, which isn't ferroelectricity. Space groups hold within 0.012 Å, and coordinations are Hoppe's effective ones. A cell's framework is the bonds of the cations on Ti's sites, up to 1.3 times each one's mean length. The cell counts as its phase while it keeps most of the ideal framework's bonds, gains few others, and keeps roughly its shape, so it may be tilted, distorted, or rebuilt around a dopant.", "known_errors": ["Against measurements, where the first method is judged by marks that were set beforehand. In these checks alone, a cell with any polar distortion counts as having a 1/ε of 0, since none of the measured crystals is ferroelectric.", "1/ε of rutile, anatase, SnO₂ and GeO₂ at room temperature, in r²SCAN+rVV10, PBEsol and the LDA: 7 values are off by a mean 27%, 31% and 21%, or with signs −23%, −31% and −19% (mark 20%). That misses.", "1/ε of rutile, titanates and BaZrO₃ under 50 K, in r²SCAN+rVV10, PBEsol and the LDA: 6 values are off by a mean 32%, 49% and 31%, or with signs −27%, −49% and −2.7% (mark 20%). That misses.", "1/ε between undoped oxides or their axes, in r²SCAN+rVV10, PBEsol and the LDA: 20 changes are off by 23%, 24% and 26% of their mean size (mark 50%); the sign is right in 20, 20 and 20 of 20 (mark 80%). That passes. Scored again afterwards, with each polar cell's own permittivity: 20 changes are off by 24%, 26% and 26% of their mean size; the sign is right in 20, 19 and 20 of 20.", "1/ε with doping or alloying, in rutile, perovskites and MgO, where Al in rutile has only a sign, in r²SCAN+rVV10, PBEsol and the LDA: 7 changes are off by 132%, 122% and 136% of their mean size (mark 50%); the sign is right in 8, 5 and 7 of 10 (mark 80%). That misses. Scored again afterwards, with each polar cell's own permittivity: 7 changes are off by 62%, 72% and 63% of their mean size; the sign is right in 8, 6 and 7 of 10.", "SrTiO₃'s permittivity between ±1 MV/cm at room temperature, from a fit that is probably extrapolated, and which of two directions in rutile a field lowers more, in r²SCAN+rVV10, PBEsol and the LDA: 1 value is off by 39%, 54% and 17%, or with signs 39%, 54% and 17% (mark 30%); the sign is right in 1, 1 and 1 of 1 (mark 100%). That misses.", "Undoped oxides' soft modes at room temperature, in r²SCAN+rVV10, PBEsol and the LDA: 11 values are off by a mean 17%, 27% and 15%, or with signs −14%, −27% and −9% (mark 15%). That misses.", "Undoped oxides' lattice constants at room temperature, in r²SCAN+rVV10, PBEsol and the LDA: 12 values are off by a mean 0.2%, 0.3% and 1.2%, or with signs −0.2%, −0.3% and −1.2% (mark 0.5%). That passes.", "Undoped oxides' optical permittivity, which for the first method is PBEsol's on its structure, in r²SCAN+rVV10, PBEsol and the LDA: 7 values are off by a mean 15%, 16% and 15%, or with signs 15%, 16% and 15% (mark 10%). That misses.", "Undoped oxides' gaps, mostly optical ones, in HSE06, the dielectric-dependent hybrid, r²SCAN+rVV10, PBEsol and the LDA: 18 values are off by a mean 8%, 6%, 29%, 42% and 40%, or with signs −2.6%, 3.0%, −29%, −42% and −40% (mark 10%); 11 changes are off by 38%, 20%, 38%, 48% and 43% of their mean size (mark 50%); the sign is right in 10, 11, 10, 9 and 10 of 11 (mark 80%). That passes.", "Undoped rutile TiO₂ is much too soft here. Its permittivity in r²SCAN+rVV10 is about 270 along a and 440 along c, against a measured 90 and 167 at room temperature, and 115 and 251 at 4 K (Samara and Peercy). So it probably turns polar too readily with strain or dopants. In PBEsol even the stress-free crystal distorts, by its vibration at (½, ½, ¼), which the real one doesn't.", "A ferroelectric cell's permittivity is that of one frozen domain. So a dopant or strain that makes it more polar can lower it here, and yet raise it at room temperature, by bringing the Curie point nearer. No such permittivity has a check against measurements.", "A finer k-mesh moved a soft mode's force constant by up to 0.1 eV/Å² in rutile, anatase and SrTiO₃, which is about 3% of a permittivity of 100, and 30% of one of 1,000. Equivalent axes can differ by as much. Four cases were repeated whole on finer meshes, which moved their gaps by under 1%.", "In the first 63 repeats in Quantum ESPRESSO, with other potentials, PBEsol's 1/ε differed by a median 3%. Soft crystals differed more: KTaO₃'s permittivity was about 330 here and 2,500 there, and BaO's 109 and 75.", "A doped cell is one arrangement, and not an average over them. So the arrangement, and the cell's shape, can decide the sign of a change, and of a trend with the share.", "The learned potential slightly favours polar forms. Of the first 135 cells that were searched again from another seed, two ended lower, by 1 and 4 meV per formula unit. "], "static_permittivity_along_a_b_c": {"r²SCAN+rVV10": [20.4, 21.6, 45.7], "PBEsol": [21.1, 22.4, 50.9], "LDA": [20.8, 22.1, 47.0]}, "mean_static_permittivity": {"r²SCAN+rVV10": 29.2, "PBEsol": 31.5, "LDA": 29.9}, "principal_static_permittivities": {"r²SCAN+rVV10": [17.6, 24.4, 45.7], "PBEsol": [17.7, 25.8, 50.9], "LDA": [18.3, 24.5, 47.0]}, "optical_permittivity_along_a_b_c": {"PBEsol on the r²SCAN+rVV10 structure": [5.13, 5.18, 6.44], "PBEsol": [5.08, 5.14, 6.41], "LDA": [5.19, 5.23, 6.48]}, "along c (the most polarisable axis in PBEsol)": {"static_permittivity's_numerical_range": {"r²SCAN+rVV10": [45.1, 46.4], "PBEsol": [50.1, 51.7], "LDA": [46.4, 47.6]}, "permittivity_between_fields_of_±1_MV_per_cm": {"r²SCAN+rVV10": 45.5, "PBEsol": 50.6, "LDA": 46.7}, "polarisation_gained_in_each_field_uC_per_cm2": {"r²SCAN+rVV10": [3.94, 3.94], "PBEsol": [4.39, 4.39], "LDA": [4.05, 4.05]}, "energy_stored_in_each_field_J_per_cm3": {"r²SCAN+rVV10": [1.96, 1.96], "PBEsol": [2.18, 2.18], "LDA": [2.01, 2.01]}}, "soft_mode_along_a_b_c_per_cm": {"r²SCAN+rVV10": [222, 277, 172], "PBEsol": [211, 268, 165], "LDA": [218, 218, 171]}, "its_share_of_the_ions'_permittivity": {"r²SCAN+rVV10": [0.11, 0.16, 0.2], "PBEsol": [0.11, 0.18, 0.24], "LDA": [0.12, 0.11, 0.15]}, "the_cell's_lowest_and_highest_optical_vibration_per_cm": {"PBEsol": [109, 878]}, "gap_eV": {"r²SCAN+rVV10": 2.69, "PBEsol": 2.31, "LDA": 2.26, "HSE06": 3.96, "dielectric-dependent hybrid": 4.02}, "dielectric-dependent_hybrid's_share_of_exact_exchange": 0.179, "space_group": {"r²SCAN+rVV10": "C2/m", "PBEsol": "C2/m", "LDA": "C2/m"}, "a_b_c_A": {"r²SCAN+rVV10": [4.561, 4.544, 2.931], "PBEsol": [4.579, 4.561, 2.923], "LDA": [4.529, 4.508, 2.907]}, "angles_deg": {"r²SCAN+rVV10": [90.0, 90.0, 92.8], "PBEsol": [90.0, 90.0, 93.0], "LDA": [90.0, 90.0, 92.6]}, "volume_per_formula_unit_A3": {"r²SCAN+rVV10": 30.33, "PBEsol": 30.49, "LDA": 29.64}, "mean_polar_shift_of_Ti_along_a_b_c_A": {"r²SCAN+rVV10": [0.0, 0.0, 0.0], "PBEsol": [0.0, 0.0, 0.0], "LDA": [0.0, 0.0, 0.0]}, "what_explains_them_in_r²SCAN+rVV10": {"by_element": {"Ti": {"mean_bond_A": 1.909, "shortest_bond_A": 1.749, "coordination": 5.0, "largest_shift_A": 0.4, "mean_PBEsol_born_charge_along_a_b_c_e": [4.57, 4.68, 6.37]}, "Al": {"mean_bond_A": 1.897, "shortest_bond_A": 1.873, "coordination": 5.9, "largest_shift_A": 0.07, "mean_PBEsol_born_charge_along_a_b_c_e": [3.87, 3.79, 3.43]}, "O": {"largest_shift_A": 0.18, "mean_PBEsol_born_charge_along_a_b_c_e": [-2.34, -2.38, -3.0]}}, "framework's_bonds": {"ideal": 90, "lost": 0, "new": 0}, "cations_on_the_sites_beside_each_anion_vacancy": ["Ti Ti Ti", "Ti Ti Ti"], "valence_edge": {"over_the_mean_potential_at_the_oxygen_cores_eV": 122.7, "elements'_shares": {"O": 0.99}}, "conduction_edge": {"over_the_mean_potential_at_the_oxygen_cores_eV": 125.39, "elements'_shares": {"Ti": 0.89, "O": 0.1}}}, "changes": {"from": "rutile TiO₂, stress-free", "1000 over the mean static permittivity": {"r²SCAN+rVV10": 31.1, "PBEsol": 29.7, "LDA": 29.3, "methods_agree_on_the_sign": "yes"}, "the permittivity between fields of ±1 MV/cm along the most polarisable axis": {"r²SCAN+rVV10": -258.5, "PBEsol": -364.4, "LDA": -225.3, "methods_agree_on_the_sign": "yes"}, "the gap, in eV": {"r²SCAN+rVV10": 0.48, "PBEsol": 0.44, "LDA": 0.42, "HSE06": 0.56, "dielectric-dependent hybrid": 1.02, "methods_agree_on_the_sign": "yes"}}, "r²SCAN+rVV10_structure": {"cell_A": [[4.449, 4.432, 5.861], [4.449, 4.432, -5.861], [-4.67, 4.653, -5.861]], "fractional_positions": {"Ti": "0.1488 0.3510 0.0404; 0.3469 0.1496 0.9473; 0.1012 0.8990 0.4596; 0.3546 0.6317 0.4729; 0.6086 0.3917 0.4596; 0.5083 0.9897 0.5527; 0.9031 0.1004 0.5527; 0.6414 0.8583 0.0404; 0.4576 0.5444 0.9473; 0.8954 0.6183 0.0271; 0.7417 0.2603 0.9473; 0.7924 0.7056 0.5527", "Al": "0.0081 0.9924 0.0074; 0.0002 0.4993 0.4926; 0.2419 0.2576 0.4926; 0.2498 0.7507 0.0074", "O": "0.0851 0.1110 0.4852; 0.2135 0.2851 0.6784; 0.4647 0.0333 0.7077; 0.0315 0.4763 0.3052; 0.1024 0.5957 0.0009; 0.2814 0.2177 0.3185; 0.1649 0.1390 0.0148; 0.3666 0.3351 0.0193; 0.6045 0.0972 0.0193; 0.0365 0.9649 0.8216; 0.2590 0.7430 0.7923; 0.1476 0.6543 0.4991; 0.3473 0.8539 0.4938; 0.5298 0.4685 0.8113; 0.2185 0.7737 0.1948; 0.4033 0.3986 0.4991; 0.5978 0.6035 0.4938; 0.7853 0.2167 0.7923; 0.4638 0.5371 0.1815; 0.6455 0.1528 0.4807; 0.8463 0.3498 0.4852; 0.9686 0.0323 0.1815; 0.7202 0.7815 0.6887; 0.9910 0.5070 0.7077; 0.4037 0.9002 0.0148; 0.7862 0.7129 0.3185; 0.6522 0.6465 0.0062; 0.8467 0.8514 0.0009; 0.9027 0.3961 0.0062; 0.8834 0.9149 0.4807"}}, "run_times": ["a search with the learned potential PET-MAD, 6 runs (10 to 46 atoms): 32 to 915 s each on 16 vCPUs (AMD EPYC, Intel Xeon).", "a search with the learned potential PET-MAD, 4 runs (46 atoms): 576 to 1,159 s each on 32 vCPUs (AMD EPYC, Intel Xeon).", "PBEsol relaxation in VASP, 32 runs (46 atoms): 72 to 1,010 s each on 32 vCPUs (AMD EPYC, Intel Xeon).", "PBEsol forces on displaced atoms in VASP, 15 runs (46 atoms): 972 to 2,212 s each on 32 vCPUs (AMD EPYC, Intel Xeon).", "r²SCAN+rVV10 relaxation in VASP, 7 runs (46 atoms): 331 to 2,600 s each on 32 vCPUs (AMD EPYC, Intel Xeon).", "PBEsol permittivity and Born charges by perturbation theory in VASP, 4 runs (46 atoms): 1,329 to 2,508 s each on 32 vCPUs (AMD EPYC, Intel Xeon).", "r²SCAN+rVV10 forces on displaced atoms in VASP, 16 runs (46 atoms): 645 to 2,220 s each on 32 vCPUs (AMD EPYC, Intel Xeon).", "LDA relaxation in VASP, 8 runs (46 atoms): 184 to 1,235 s each on 32 vCPUs (AMD EPYC, Intel Xeon).", "LDA forces on displaced atoms in VASP, 8 runs (46 atoms): 120 to 1,407 s each on 32 vCPUs (AMD EPYC, Intel Xeon).", "r²SCAN+rVV10 relaxation under constant forces in VASP (46 atoms): 1,718 s on 32 vCPUs (AMD EPYC).", "r²SCAN+rVV10 levels on a fine mesh in VASP (46 atoms): 1,060 s on 32 vCPUs (AMD EPYC).", "PBEsol relaxation under constant forces in VASP (46 atoms): 310 s on 32 vCPUs (AMD EPYC).", "PBEsol levels on a fine mesh in VASP, 6 runs (46 atoms): 464 to 943 s each on 32 vCPUs (AMD EPYC, Intel Xeon).", "LDA permittivity and Born charges by perturbation theory in VASP (46 atoms): 1,657 s on 32 vCPUs (AMD EPYC).", "LDA relaxation under constant forces in VASP (46 atoms): 363 s on 32 vCPUs (AMD EPYC).", "LDA levels on a fine mesh in VASP (46 atoms): 779 s on 32 vCPUs (AMD EPYC).", "HSE06 single point in VASP, 7 runs (10 to 46 atoms): 59 to 1,368 s each on 32 vCPUs (AMD EPYC, Intel Xeon).", "dielectric-dependent hybrid single point in VASP (46 atoms): 961 s on 32 vCPUs (AMD EPYC).", "PBEsol relaxation in VASP, 6 runs (10 to 24 atoms): 11 to 577 s each on 16 vCPUs (AMD EPYC, Intel Xeon).", "PBEsol forces on displaced atoms in VASP, 8 runs (24 atoms): 512 to 931 s each on 16 vCPUs (AMD EPYC, Intel Xeon).", "r²SCAN+rVV10 relaxation in VASP, 2 runs (10 to 24 atoms): 203 to 1,492 s each on 16 vCPUs (AMD EPYC).", "PBEsol permittivity and Born charges by perturbation theory in VASP (24 atoms): 1,226 s on 16 vCPUs (AMD EPYC).", "r²SCAN+rVV10 forces on displaced atoms in VASP, 2 runs (24 atoms): 730 to 773 s each on 16 vCPUs (Intel Xeon).", "LDA relaxation in VASP, 2 runs (10 to 24 atoms): 18 to 877 s each on 16 vCPUs (AMD EPYC, Intel Xeon).", "LDA forces on displaced atoms in VASP (24 atoms): 286 s on 16 vCPUs (Intel Xeon).", "PBEsol levels on a fine mesh in VASP, 2 runs (10 to 24 atoms): 49 to 295 s each on 16 vCPUs (AMD EPYC, Intel Xeon)."]}